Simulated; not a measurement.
{"formula": "YIn2SnSe4", "space_group": "P2/m", "property": "relaxed structure and formation energy", "method": {"name": "r²SCAN+rVV10", "program": "dft"}, "notes": ["A learned potential took the relaxation's first steps, and DFT finished it. No distortion of lower symmetry was looked for, except any that an order of spins or orbitals brings, so the crystal may be unstable against one.", "The values with spin–orbit coupling rest on a further run, with no atom moved. All the others leave it out.", "The hull is built from a list of measured and predicted phases of these elements, in the same method. Most of those were relaxed by a learned potential and then loosely by DFT, which in a few left the potential's cell as it was.", "In our tests the cohesive energies of 22 transition metals missed by 0.4 eV per atom on average, and a compound carries its elements' errors in proportion.", "The states at the Fermi level are averaged over about 0.1 eV.", "A label such as In1 counts that element's sites, in the structure's order.", "The formation energy is relative to hcp Y (ferromagnetic in r²SCAN+rVV10, unlike the real metal; the moments lower that metal by about 40 meV per Y atom), fcc In, grey Sn and trigonal Se.", "Our list of phases has no other structure of this formula, so none was compared."], "structure": {"cell": {"a": 7.409, "b": 4.096, "c": 7.469, "beta": 108.43}, "sites": [["Y", "1a", 0, 0, 0], ["In", "1f", 0, 0.5, 0.5], ["In", "1g", 0.5, 0, 0.5], ["Sn", "1e", 0.5, 0.5, 0], ["Se", "2m", 0.2365, 0, 0.7578], ["Se", "2n", 0.2282, 0.5, 0.227]], "relaxed_in": "r²SCAN+rVV10", "before_relaxation": {"source": "a calculated one from the Alexandria database", "space_group": "P2/m", "cell": {"a": 7.472, "b": 4.166, "c": 7.579, "beta": 108.58}, "sites": [["Y", "1a", 0, 0, 0], ["In", "1f", 0, 0.5, 0.5], ["In", "1g", 0.5, 0, 0.5], ["Sn", "1e", 0.5, 0.5, 0], ["Se", "2m", 0.2382, 0, 0.7624], ["Se", "2n", 0.2279, 0.5, 0.2242]]}}, "values": {"formation_energy_eV_per_atom": -0.955, "energy_above_hull_meV_per_atom": 126, "cohesive_energy_eV_per_atom": 3.94, "band_gap_eV": 0.0, "states_at_fermi_level_per_eV_per_atom": 0.3, "unenhanced_sommerfeld_coefficient_mJ_per_K2_per_mol_of_atoms": 0.71, "density_g_per_cm3": 5.82, "volume_Å3_per_atom": 26.88, "magnetic_order": "none", "formation_energy_with_spin_orbit_eV_per_atom": -0.95, "band_gap_with_spin_orbit_eV": 0.0, "states_at_fermi_level_with_spin_orbit_per_eV_per_atom": 0.3, "dimensions_of_bonding": 3, "is_polar": false, "nearest_neighbours_Å": {"Y–Se": 2.85, "In–Se": 2.97, "Sn–Se": 3.01}, "neighbours": {"Y": "6 Se (4 at 2.85 and 2 at 2.89 Å) [YSe₆ octahedron]", "In1": "6 Se (4 at 2.97 and 2 at 3.03 Å) [InSe₆ octahedron, angles 85 to 95°]", "In2": "6 Se (4 at 3.13 and 2 at 3.15 Å) [InSe₆ octahedron, angles 82 to 98°]", "Sn": "6 Se at 3.01 Å [SnSe₆ octahedron, angles 85 to 95°]", "Se1": "1 Y at 2.89 Å, 3 In (2 at 2.97 and 1 at 3.15 Å) and 2 Sn at 3.01 Å", "Se2": "2 Y at 2.85 Å, 1 Sn at 3.01 Å and 3 In (1 at 3.03 and 2 at 3.13 Å)"}, "lowest_mixture_of_other_formulas": [{"formula": "In4SnSe4", "space_group": "Pa-3", "share_of_atoms": 0.562, "formation_energy_eV_per_atom": -0.598, "structure_is_from": "the Materials Project"}, {"formula": "Y2Se3", "space_group": "Fddd", "share_of_atoms": 0.312, "formation_energy_eV_per_atom": -2.192, "structure_is_from": "the Materials Project"}, {"formula": "SnSe", "space_group": "Pnma", "share_of_atoms": 0.125, "formation_energy_eV_per_atom": -0.478, "structure_is_from": "the Materials Project"}], "energy_above_that_mixture_meV_per_atom": 126}, "notes_on_the_results": {"notes": ["Through its 6 Se, Y shares edges with 2 Y, 6 In and 4 Sn, and corners with 6 In. Through its 6 Se, In1 shares edges with 4 Y, 6 In and 2 Sn, and corners with 6 Sn. Through its 6 Se, In2 shares edges with 2 Y, 6 In and 4 Sn, and corners with 6 Y. Through its 6 Se, Sn shares edges with 4 Y, 6 In and 2 Sn, and corners with 6 In.", "No lower state came from starting with parallel or opposed spins."], "on_the_method": {"known_error": "On compounds with a large volume per atom in our tests, it missed measured formation enthalpies by 0.06 eV per atom and volumes by 1.7% on average. Its competing phases and elements may have used any of our builds. Put on one zero, their energies agreed within 0.13 meV per atom in nine of ten, but about one magnetic run in fifty ended in another state."}}, "run_times": {"relaxation_and_ground_state": ["The learned potential PET-MAD, first guess at the structure, which DFT may not use (8 atoms): 9 s on 4 vCPUs (AMD EPYC).", "r²SCAN+rVV10 single point, 3 runs (8 atoms): from 9 s (144 k-points, light settings) to 16 s (48 k-points, spin-polarised) on 4 vCPUs (AMD EPYC), summing to 35 s.", "r²SCAN+rVV10 single point, 7 runs (spin-polarised, light settings): from 7 s (8 atoms, 144 k-points) to 18 s (16 atoms, 80 k-points) on 16 vCPUs (AMD EPYC), summing to 83 s.", "r²SCAN+rVV10 relaxation, 2 runs (8 atoms): 14 s (168 k-points, 7 steps) and 19 s (384 k-points, 5 steps) on 16 vCPUs (AMD EPYC).", "r²SCAN+rVV10 single point with band energies (8 atoms, 240 k-points, bands at 299 k-points): 14 s on 16 vCPUs (AMD EPYC).", "r²SCAN+rVV10 single point with density of states (8 atoms, 105 k-points, 840-point k-mesh for the density of states): 11 s on 16 vCPUs (AMD EPYC).", "r²SCAN+rVV10+SOC single point with density of states (8 atoms, 105 k-points, 840-point k-mesh for the density of states): 47 s on 16 vCPUs (AMD EPYC).", "Together these used 53 vCPU-minutes."]}}